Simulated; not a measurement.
{"material": "A free film of monoclinic (P2₁/c) Hf0.5Zr0.5O2 with (111) faces, 5 layers of cations thick, at -1.5% biaxial strain, bare", "series": ["A free film of monoclinic (P2₁/c) Hf0.5Zr0.5O2 with (111) faces, 5 layers of cations thick, bare. What changes is the strain.", "A free film of a compound in the phase monoclinic (P2₁/c) with (111) faces, 5 layers of cations thick, at -1.5% biaxial strain, bare. What changes is the compound.", "A free film of Hf0.5Zr0.5O2 with faces that come from the fluorite cube's {111}, 5 layers of cations thick, at -1.5% biaxial strain, bare. What changes is the phase and its face."], "method": "Plane-wave PAW DFT in VASP 6.6.1, with static nuclei and a 600 eV cutoff, on a neutral periodic film of Zr10Hf10O40 with 14 Å of vacuum and a dipole correction. It was cut from the crystal's r²SCAN+rVV10 structure (indexed on a cell of 5.107, 5.209 and 5.268 Å at 90.0°, 99.2° and 90.0°), with a face of 7.185 × 7.298 Å at 115.0°. Hf and Zr fill alternate planes, which cross the film. Energies are on a 1×2 k-mesh that is shifted off Γ. Levels are on a 2×2 one with Γ, which can miss a band's edge, and so are HSE06's energies, as differences from r²SCAN+rVV10's. One-shot HSE06 is HSE06's energy and levels on r²SCAN+rVV10's orbitals, without self-consistency. There is no vibrational energy, substrate or electrode. The learned potential PET-MAD, with an electrostatic term of ours, relaxed 544 arrangements of a face on 1 cut between the layers of cations, with the inside held, and then 10 whole films. It also relaxed 4 starts made from the forms that like films take at another thickness or strain, in a smaller cell or in a like compound, or from its own with Hf and Zr exchanged. With steps from PET-MAD, r²SCAN+rVV10 relaxed 1 structure. No larger cell was searched, and no other phase unless this film or a like one fell into it. Every atom was free, with no symmetry. The other functionals' values are single points on that structure and on its crystal's. By our own marks, a film keeps its phase if at most a twentieth of its middle layers' bonds break, as few are new, and as vectors they lie within 0.42 Å of the crystal's on average. A bond that moves by over 1.2 Å counts as broken.", "known_errors": ["r²SCAN+rVV10's bare surface energies, as means over Wulff shapes, against 17 measured on oxides, nearly all by calorimetry on powders: 28% off on average (our mark is 25%), and 7 are too large in size; the changes between them are 79% off (mark 50%), and 37 of 49 go the right way. This missed our marks. The measurements disagree too: monoclinic ZrO2 has 3.45 J/m² by its heat of solution (Radha et al., 2009), and 1.93 by that of adsorbing water (Drazin and Castro, 2015).", "r²SCAN+rVV10's shifts of the outer atoms, against 18 from diffraction on TiO2, Al2O3, MgO and ZnO: 64% off on average (our mark is 40%), and 12 are too large in size; 16 of 18 have the right sign. This missed our marks.", "The crystals' ionisation energies in HSE06, one-shot or self-consistent, against 9 from photoemission on oxides and GaN: 7% off on average (our mark is 10%), and 3 are too large in size; the changes between them are 71% off (mark 50%), and 24 of 27 go the right way. This missed our marks.", "A search with twice the effort, from another seed, found a lower form, by over 0.02 J/m², in 0 of 40 bare films that keep their phase. The largest gain was 0.00 J/m², or 0% of their mean surface energy.", "The records give the forms so found, but a film with no such start may have missed as much.", "In PBEsol, Quantum ESPRESSO's energies for each area differ from VASP's by 1.1% on average, in 82 of our bare films.", "On average over the 306 of our bare Hf0.5Zr0.5O2 films that had both, one-shot HSE06 differs from self-consistent HSE06 by 0.2% in the energy for each area, +0.05 eV (+0.6%) in the ionisation energy and +0.13 eV (+2.4%) in the gap."], "thickness_at_the_crystal's_density_nm": 1.43, "r²SCAN+rVV10_phase": "Of the 56 bonds that its middle has as cut, it has broken 0, and it has made 0 new. As vectors they lie 0.06 Å from the crystal's. The coordination there is 6.7. So it keeps its phase.", "energies": {"about": "The film's energy over that of its crystal under the same strain, for the area of its two faces, so it's their mean.", "surface_energy_J_per_m2": {"r²SCAN+rVV10": 1.595, "r²SCAN": 1.351, "PBEsol": 1.284, "LDA": 1.531, "one-shot HSE06": 1.227, "spread_as_percent_of_the_main_value": 23}, "the_compound's_usual_phase": "monoclinic (P2₁/c)", "the_film's_energy_over_that_phase's_crystal_meV_per_cation": {"r²SCAN+rVV10": 489.7, "r²SCAN": 424.3, "PBEsol": 397.1, "LDA": 454.4, "one-shot HSE06": 384.8}, "its_own_crystal's_part_of_that_meV_per_cation": {"r²SCAN+rVV10": 16.5, "r²SCAN": 23.5, "PBEsol": 16.2, "LDA": 0.3, "one-shot HSE06": 20.7}}, "r²SCAN+rVV10_stress": {"about": "The film's stress beyond its crystal's, as the mean of its two faces. It's positive where a face would shrink, and x is along the cell's first axis.", "surface_stress_N_per_m": {"xx": 4.88, "yy": 1.53, "xy": -1.71}, "the_crystal's_own_GPa": {"xx": -6.36, "yy": -4.02, "xy": 1.05}}, "levels_eV": {"the_top's_vacuum_over_the_bottom's": {"r²SCAN+rVV10": -0.03, "r²SCAN": -0.03, "PBEsol": -0.02, "LDA": -0.03}, "about_the_edges": "Against the vacuum beside each face. The film's own edges are its last filled and first empty levels, wherever in the film they lie. The crystal's edges are those of the bulk, placed by the mean potential at the middle layers' cations, so they leave out surface states and confinement.", "the_film's_own_edges": {"r²SCAN+rVV10": {"top": {"ionisation_energy": 7.23, "electron_affinity": 2.91}, "bottom": {"ionisation_energy": 7.26, "electron_affinity": 2.94}, "gap": 4.32}, "one-shot HSE06": {"top": {"ionisation_energy": 7.98, "electron_affinity": 2.46}, "bottom": {"ionisation_energy": 8.01, "electron_affinity": 2.49}, "gap": 5.52}}, "the_crystal's_edges": {"r²SCAN+rVV10": {"top": {"ionisation_energy": 7.43, "electron_affinity": 3.0}, "bottom": {"ionisation_energy": 7.47, "electron_affinity": 3.03}, "gap": 4.43}, "one-shot HSE06": {"top": {"ionisation_energy": 8.17, "electron_affinity": 2.55}, "bottom": {"ionisation_energy": 8.2, "electron_affinity": 2.59}, "gap": 5.62}}}, "r²SCAN+rVV10_structure": {"about": "Coordinations are Hoppe's effective ones, with their weighted bond lengths. An anion's charge is Bader's, with its hydrogens'. A face's anions are those down to 1.2 Å under its outer layer of cations.", "space_group_within_0.05_A": "P1", "its_cut_leaves_two_like_faces": true, "the_crystal": {"coordination": 6.7, "bond_A": 2.125, "bader_charge_e": 2.66, "anions": ["4 O on 3 cations at 2.08 Å, -1.31 e", "4 O on 4 cations at 2.18 Å, -1.35 e"]}, "layers_of_cations_from_the_top": {"coordination": [5.6, 6.7, 6.7, 6.7, 5.6], "bond_A": [2.101, 2.12, 2.122, 2.12, 2.098], "bader_charge_e": [2.63, 2.66, 2.66, 2.66, 2.62]}, "spacings_between_them_A": [2.861, 2.869, 2.869, 2.86], "their_changes_from_the_crystal's_percent": [0.2, 0.5, 0.5, 0.2], "each_face's_anions_and_any_foreign_ones_inside": {"top": ["2 O on 2 cations at 1.99 Å, -1.26 e", "4 O on 3 cations at 2.13 Å, -1.33 e", "2 O on 4 cations at 2.19 Å, -1.35 e"], "bottom": ["2 O on 2 cations at 1.99 Å, -1.25 e", "4 O on 3 cations at 2.14 Å, -1.33 e", "2 O on 4 cations at 2.20 Å, -1.34 e"]}, "cell_A": [[7.185, 0.0, 0.0], [-3.083, 6.614, 0.0], [0.0, 0.0, 27.7]], "fractional_positions": {"O": "0.3265 0.2585 0.7473; 0.9588 0.3539 0.7387; 0.5126 0.9720 0.7349; 0.9399 0.8581 0.7293; 0.1671 0.6841 0.6889; 0.5677 0.5521 0.6855; 0.1042 0.1721 0.6706; 0.7469 0.2759 0.6645; 0.6944 0.9191 0.6457; 0.3348 0.0168 0.6386; 0.8854 0.6591 0.6302; 0.2860 0.5077 0.6234; 0.5257 0.3461 0.5847; 0.9241 0.1823 0.5758; 0.4718 0.8312 0.5706; 0.1373 0.9384 0.5600; 0.0409 0.5680 0.5449; 0.7022 0.6786 0.5357; 0.2521 0.3333 0.5255; 0.6470 0.1695 0.5190; 0.8942 0.0055 0.4814; 0.2888 0.8363 0.4739; 0.8383 0.4914 0.4659; 0.5056 0.6027 0.4560; 0.4087 0.2321 0.4412; 0.0681 0.3385 0.4309; 0.6169 0.9877 0.4234; 0.0149 0.8284 0.4160; 0.2549 0.6672 0.3775; 0.6556 0.5090 0.3695; 0.2054 0.1523 0.3629; 0.8552 0.2534 0.3544; 0.7959 0.8934 0.3366; 0.4372 0.9985 0.3311; 0.9764 0.6228 0.3136; 0.3726 0.4905 0.3122; 0.6034 0.3199 0.2716; 0.0279 0.1961 0.2641; 0.5815 0.8127 0.2626; 0.2266 0.9147 0.2527", "Hf": "0.2571 0.0011 0.7120; 0.7931 0.0602 0.7101; 0.6071 0.6536 0.6106; 0.1734 0.7234 0.6069; 0.9723 0.3139 0.5049; 0.5374 0.3877 0.5032; 0.3395 0.9749 0.4035; 0.9005 0.0431 0.3996; 0.6928 0.6217 0.2997; 0.2852 0.7304 0.2975", "Zr": "0.2598 0.4415 0.7049; 0.8480 0.5492 0.7018; 0.6413 0.1294 0.6010; 0.2004 0.1971 0.5974; 0.0046 0.7852 0.4977; 0.5684 0.8578 0.4958; 0.3673 0.4474 0.3940; 0.9335 0.5172 0.3903; 0.7496 0.1108 0.2895; 0.2844 0.1673 0.2876"}}, "run_times": ["a crystal's r²SCAN+rVV10 relaxation in VASP, with steps from PET-MAD (12 atoms): 255 s on 16 vCPUs (AMD EPYC).", "a crystal's r²SCAN+rVV10 relaxation in VASP, with steps from PET-MAD (12 atoms): 1,114 s on 8 vCPUs (AMD EPYC).", "a search of the faces with the learned potential PET-MAD, 2 runs (60 atoms): 268 to 499 s each on 16 vCPUs (AMD EPYC).", "a film's r²SCAN+rVV10 relaxation in VASP, with steps from PET-MAD (60 atoms): 1,904 s on 16 vCPUs (AMD EPYC).", "relaxations with the learned potential PET-MAD (60 atoms): 36 s on 8 vCPUs (AMD EPYC).", "a film's single points in VASP, in r²SCAN+rVV10, r²SCAN, PBEsol and the LDA, with Bader's charges by critic2 (60 atoms): 1,452 s on 16 vCPUs (AMD EPYC).", "a film's one-shot HSE06 single point in VASP, after one in r²SCAN+rVV10 (60 atoms): 1,910 s on 16 vCPUs (AMD EPYC).", "a crystal's single points in VASP, in r²SCAN+rVV10, r²SCAN, PBEsol and the LDA, with Bader's charges by critic2, 2 runs (12 atoms): 226 to 268 s each on 8 vCPUs (AMD EPYC).", "a crystal's one-shot HSE06 single point in VASP, after one in r²SCAN+rVV10, 3 runs (12 atoms): 210 to 311 s each on 8 vCPUs (AMD EPYC).", "a crystal's single points in VASP, in r²SCAN+rVV10, r²SCAN, PBEsol and the LDA, with Bader's charges by critic2 (12 atoms): 322 s on 16 vCPUs (AMD EPYC)."]}